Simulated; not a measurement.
{"formula": "Ta3Nb4Au", "space_group": "Pmmm", "property": "optical response and colour of a metal", "method": {"name": "r²SCAN", "program": "dft", "known_error": "In our tests on 21 metals, its reflectance near 633 nm missed the measured one by 4 percentage points in the median, but by 19 to 28 in copper, TiN and AuAl₂, and in an earlier test by 38 in VN."}, "notes": ["The spectrum is that of independent particles, without local fields or spin–orbit coupling. The free electrons' damping isn't calculated, but taken as 0.1 eV. The transitions between bands are smeared by 0.1 eV, and their lifetimes, which would smooth peaks and dips, are left out.", "A reflectance is a flat surface's at normal incidence, and the colour is that of its mirror reflection in daylight. They and ε are means over polarisations. The film is free-standing and has that mean ε, and the sunlight is AM1.5G. The sphere is far smaller than the wavelength, and a value for a range is a mean over photon energy.", "The lowest plasmon is taken as the first energy at which ε₁ rises through zero with an ε₂ under 2, or under 5 if that zero is sharp. The strongest peak of energy loss can lie far higher. Over 8 eV ε₁ often grazes zero, so the plasmon can be many eV wide, and another zero could have counted. Its energy hasn't been tested against measurement."], "structure": {"cell": {"a": 3.363, "b": 4.7, "c": 9.05}, "sites": [["Ta", "1a", 0, 0, 0], ["Ta", "2r", 0, 0.5, 0.2523], ["Nb", "1f", 0.5, 0.5, 0], ["Nb", "1h", 0.5, 0.5, 0.5], ["Nb", "2s", 0.5, 0, 0.2475], ["Au", "1c", 0, 0, 0.5]], "relaxed_in": "r²SCAN", "starting_structure": "a calculated one from the Alexandria database"}, "values": {"unscreened_plasma_energy_of_free_electrons_eV": 5.16, "least_unscreened_plasma_energy_over_polarisations_eV": 4.77, "polarisation_of_plasmon_and_onset": "along a", "lowest_plasmon_eV": 20.81, "interband_onset_eV": null, "reflectance_percent": {"450 nm": 52, "550 nm": 60, "633 nm": 62, "650 nm": 63}, "permittivity_at_633_nm": {"ε1": -7.6, "ε2": 21}, "interband_ε2": {"0.5 eV": 140, "0.75 eV": 88, "1 eV": 52, "1.25 eV": 36, "1.5 eV": 28, "2 eV": 20, "3 eV": 15, "5 eV": 15}, "plasmonic_quality_−ε1/ε2_at_633_nm": 0.36, "colour_CIELAB": {"L*": 81, "a*": -1, "b*": 7, "C*": 7}, "sunlight_absorbed_by_an_opaque_piece_percent": 33, "daylight_through_a_10_nm_film_percent": 21, "width_of_hyperbolic_range_eV": 0.0, "absorption_of_a_small_sphere_in_water_um2_per_um3": {"400 to 700 nm": 15, "700 to 1350 nm": 3.6}, "mean_interband_ε2_from_800_to_2500_nm": 63}, "ground_state": {"method": "r²SCAN", "program": "dft", "energy_above_hull_meV_per_atom": 52, "magnetic_order": "none"}, "notes_on_the_results": {"notes": ["The free electrons' plasma energy is 5.16 eV (5.7 along a, 4.9 along b and 4.8 along c). The plasmon is given for light polarised along a, where the crystal conducts best. That polarisation's ε₁ first rises through zero at 3.51 eV, but with an ε₂ of 13 that is too damped to count as a plasmon. The lowest zero that is sharp, or has little loss, is the plasmon at 20.81 eV.", "For light polarised along a, the ε₂ of the transitions between bands is already over 1 at 0.3 eV, the lowest energy that is looked at, so no onset is given. A clear window, in which it stays under 1 just above the plasmon, is looked for only where the plasmon lies under 5 eV.", "At 633 nm, depending on the polarisation, it reflects 64% along a, 59% along b and 63% along c, a contrast of 6 points by the unrounded values.", "The absorption of a small sphere of it in water has no strong, clear peak between 0.5 and 5 eV, but rises to 36 μm² per μm³ by 5 eV. The sphere's plasmon needs ε₁ near −3.5 and a small ε₂.", "From 3.51 eV to 4.64 eV, ε₁ is negative for one polarisation and positive for another, and that is the widest of several such stretches. But to count as hyperbolic it has to be larger in size than ε₂ in both, and no such range is 0.05 eV wide. Within that stretch it comes nearest at 3.80 eV, where ε is 1.7 + 14i along a, 0.16 + 14i along b and −1.6 + 15i along c."]}, "run_times": {"this_property": ["r²SCAN single point with independent-particle optics (8 atoms, 420 k-points, 210-point k-mesh for the optics, 135 bands, k·p interpolation between the k-points): 2.6 min on 4 vCPUs (AMD EPYC)."]}}